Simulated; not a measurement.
{"formula": "LaRhAuGe2", "space_group": "P4/nmm", "property": "optical response and colour of a metal", "method": {"name": "r²SCAN", "program": "dft", "known_error": "In our tests on 21 metals, its reflectance near 633 nm missed the measured one by 4 percentage points in the median, but by 19 to 28 in copper, TiN and AuAl₂, and in an earlier test by 38 in VN."}, "notes": ["The spectrum is that of independent particles, without local fields or spin–orbit coupling. The free electrons' damping isn't calculated, but taken as 0.1 eV. The transitions between bands are smeared by 0.1 eV, and their lifetimes, which would smooth peaks and dips, are left out.", "A reflectance is a flat surface's at normal incidence, and the colour is that of its mirror reflection in daylight. They and ε are means over polarisations. The film is free-standing and has that mean ε, and the sunlight is AM1.5G. The sphere is far smaller than the wavelength, and a value for a range is a mean over photon energy.", "r²SCAN puts the filled d bands of Au too high, so any transitions from them begin too low, in a true metal by some tenths of an eV. r²SCAN misplaces the f levels of La, so the transitions from or to them are unreliable.", "The lowest plasmon is taken as the first energy at which ε₁ rises through zero with an ε₂ under 2, or under 5 if that zero is sharp. The strongest peak of energy loss can lie far higher. Over 8 eV ε₁ often grazes zero, so the plasmon can be many eV wide, and another zero could have counted. Its energy hasn't been tested against measurement."], "values": {"unscreened_plasma_energy_of_free_electrons_eV": 4.75, "least_unscreened_plasma_energy_over_polarisations_eV": 3.77, "polarisation_of_plasmon_and_onset": "across c", "lowest_plasmon_eV": 13.03, "interband_onset_eV": null, "reflectance_percent": {"450 nm": 43, "550 nm": 45, "633 nm": 50, "650 nm": 52}, "permittivity_at_633_nm": {"ε1": -2.1, "ε2": 13}, "interband_ε2": {"0.5 eV": 46, "0.75 eV": 37, "1 eV": 30, "1.25 eV": 23, "1.5 eV": 15, "2 eV": 12, "3 eV": 10, "5 eV": 8.4}, "plasmonic_quality_−ε1/ε2_at_633_nm": 0.17, "colour_CIELAB": {"L*": 73, "a*": 3, "b*": 3, "C*": 4}, "sunlight_absorbed_by_an_opaque_piece_percent": 43, "daylight_through_a_10_nm_film_percent": 36, "width_of_hyperbolic_range_eV": 0.0, "absorption_of_a_small_sphere_in_water_um2_per_um3": {"400 to 700 nm": 21, "700 to 1350 nm": 7.0}, "mean_interband_ε2_from_800_to_2500_nm": 30}, "structure": {"origin_choice": 2, "cell": {"a": 4.424, "c": 10.107}, "sites": [["La", "2c", 0.25, 0.25, 0.2552], ["Rh", "2c", 0.25, 0.25, 0.6116], ["Au", "2a", 0.75, 0.25, 0], ["Ge", "2b", 0.75, 0.25, 0.5], ["Ge", "2c", 0.25, 0.25, 0.8492]], "relaxed_in": "r²SCAN", "starting_structure": "a calculated one, made by putting other elements into a structure from the Materials Project or the Crystallography Open Database and relaxing it with the learned potential PET-OMat"}, "ground_state": {"method": "r²SCAN", "program": "dft", "energy_above_hull_meV_per_atom": 0, "magnetic_order": "none"}, "notes_on_the_results": {"notes": ["The free electrons' plasma energy is 4.75 eV (5.2 across c and 3.8 along c). The plasmon is given for light polarised across c, where the crystal conducts best. That polarisation's ε₁ first rises through zero at 2.23 eV, but with an ε₂ of 12 that is too damped to count as a plasmon. The lowest zero that is sharp, or has little loss, is the plasmon at 13.03 eV.", "Up to 8 eV, the mean ε₂ of the transitions between bands has a local peak of 11 at 4.1 eV. For light polarised across c, the ε₂ of the transitions between bands is already over 1 at 0.3 eV, the lowest energy that is looked at, so no onset is given. A clear window, in which it stays under 1 just above the plasmon, is looked for only where the plasmon lies under 5 eV.", "The absorption of a small sphere of it in water has no strong, clear peak between 0.5 and 5 eV, but rises to 53 μm² per μm³ by 5 eV. The sphere's plasmon needs ε₁ near −3.5 and a small ε₂.", "From 2.37 eV to 2.65 eV, ε₁ is negative for one polarisation and positive for another, and that is the widest of several such stretches. But to count as hyperbolic it has to be larger in size than ε₂ in both, and no such range is 0.05 eV wide. Within that stretch it comes nearest at 2.52 eV, where ε is 1.2 + 12i across c and −0.56 + 11i along c."]}, "run_times": {"this_property": ["r²SCAN single point with independent-particle optics (10 atoms, 294 k-points, 147-point k-mesh for the optics, 170 bands, k·p interpolation between the k-points): 1.7 min on 4 vCPUs (AMD EPYC)."]}}